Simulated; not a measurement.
{"formula": "Y8ZnP3Te4", "space_group": "R-3m", "property": "electric field gradients and quadrupole couplings", "method": {"name": "r²SCAN+rVV10", "program": "dft", "known_error": "In our tests on 74 crystals, 83 quadrupole couplings of various elements lay typically 10% from the measured ones, and within 25% four times in five, though small ones can be far off."}, "notes": ["Spin–orbit coupling is left out, which can move the gradients at and beside Te. In our tests it moved some heavy elements' by next to nothing, and Bi's in Bi₂Se₃ by over half."], "caution": "Some of these results are doubtful; see the notes after them.", "structure": {"cell": {"a": 8.295, "c": 20.955}, "sites": [["Y", "6c", 0, 0, 0.263], ["Y", "18h", 0.166, 0.834, 0.594], ["Zn", "3a", 0, 0, 0], ["P", "9e", 0.5, 0, 0], ["Te", "3b", 0, 0, 0.5], ["Te", "9d", 0.5, 0, 0.5]], "relaxed_in": "r²SCAN+rVV10", "starting_structure": "a calculated one from the Alexandria database"}, "values": {"sites": null}, "ground_state": {"method": "r²SCAN+rVV10", "program": "dft", "energy_above_hull_meV_per_atom": 42, "magnetic_order": "none"}, "notes_on_the_results": {"notes": ["The gradients are for atoms at rest. Vzz is the tensor's principal value of largest size, in 10²¹ V/m², and η its asymmetry. C_Q is the size of eQVzz/h, for ⁶⁷Zn, which has spin 5/2 and Q = +122 mb (Stone, IAEA, INDC(NDS)-0833, 2021). A site's number counts its element's sites in the structure's order. None is given as a value, since a gradient at Zn didn't settle.", "The gradient at Zn didn't settle, since its Vzz of about +0.24 changes by 0.18 on a coarser mesh of k-points.", "Vzz at other sites: Y1 +0.75, Y2 −0.80, P −0.40, Te1 +4.19, Te2 +3.88.", "At another element's site that isn't called unsure, a coarser mesh of k-points may change the gradient by up to a quarter, or by 0.04 × 10²¹ V/m² where it is small."]}, "run_times": {"this_property": ["r²SCAN+rVV10 single point with electric field gradients, 2 runs (16 atoms): 7 s (6×6×6 k-mesh) and 18 s (448 k-points) on 16 vCPUs."]}}